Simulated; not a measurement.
{"formula": "Li8Ta2O9", "space_group": "P-1", "property": "point defect", "of": {"defect": "N on O's site", "site": ["O", "2i", 0.1021, 0.3766, 0.6591]}, "method": {"name": "r²SCAN supercell at one k-point, searched from several starting structures in PBEsol, corrected for its size, and set against HSE06's band edges", "program": "VASP 6.6.1, with our DFT code for the band edges and the permittivity, and pydefect 0.10.1 for the correction", "known_error": "Twenty-four acceptors' levels were 0.26 eV from measured ones on average, and mostly too deep; formation energies were 0.5 eV off for Schottky and Frenkel pairs, nearly all in halides, and a like calculation of neutral oxygen vacancies was 0.8 eV off."}, "notes": ["Charges from +3 to −1 were calculated, in a supercell of 152 atoms whose images lie 8.8 Å apart. There, at one mean-value k-point, away from Γ, VASP relaxed 18 defect structures with PBEsol, and then, with r²SCAN, the best at each charge that the defect held. A relaxation stops, often at its first step in the second functional, once it is predicted to gain under 4 meV more in the first or 8 meV in the second, and that gain is counted. One that runs out of steps may have up to 50 meV left. The size correction (after Kumagai and Oba) uses a static permittivity of 15.5 to 18.0 by axis. Of three sites it is on the one that is lowest at a charge of −1, by 0.36 and 0.62 eV in PBEsol. Its other charges were started only there, and on another site its levels may differ. Of the 18 sites that O has, only three were calculated.", "The band edges are HSE06's, by our DFT code, 5.6 eV apart. Aligned by the mean electrostatic potential, HSE06's valence-band top lies 0.77 eV below r²SCAN's, and its conduction-band bottom 0.31 eV above r²SCAN's, whose gap is 4.49 eV with the supercell's settings. These values leave out spin–orbit coupling, which narrows the ground state's gap by 0.03 eV. Unless it is said below, a deep level stays put while those edges move, so its depth changes by that edge's shift.", "Each charge's spin was chosen at a k-point that splits degenerate levels, and in PBEsol unless another came close there, so a higher one may be the true one. Only the nearest neighbours are listed, so longer bonds may be left out.", "The remaining notes are on the crystal's structure and ground state.", "In a wide-gap oxide of Ti, V, Nb, Ta, Mo or W, the gap in r²SCAN is typically 0 to 15% below the measured edge of absorption, by our tests."], "caution": "Some of these results are doubtful; see the notes after them.", "structure": {"cell": {"a": 5.846, "b": 8.753, "c": 15.172, "alpha": 87.21, "beta": 79.21, "gamma": 70.63}, "sites": [["Li", "2i", 0.0259, 0.1259, 0.0415], ["Li", "2i", 0.0695, 0.6217, 0.4637], ["Li", "2i", 0.0909, 0.878, 0.7354], ["Li", "2i", 0.0976, 0.4095, 0.1404], ["Li", "2i", 0.1726, 0.6242, 0.237], ["Li", "2i", 0.1753, 0.8704, 0.5369], ["Li", "2i", 0.2061, 0.3729, 0.9603], ["Li", "2i", 0.242, 0.9095, 0.3479], ["Li", "2i", 0.287, 0.6269, 0.0493], ["Li", "2i", 0.2897, 0.3757, 0.764], ["Li", "2i", 0.3292, 0.1295, 0.4459], ["Li", "2i", 0.3716, 0.8388, 0.1587], ["Li", "2i", 0.4188, 0.379, 0.5219], ["Li", "2i", 0.4405, 0.877, 0.9794], ["Li", "2i", 0.4481, 0.1237, 0.2623], ["Li", "2i", 0.4727, 0.6602, 0.6468], ["Ta", "2i", 0.0077, 0.375, 0.3487], ["Ta", "2i", 0.1403, 0.1231, 0.8558], ["Ta", "2i", 0.2427, 0.129, 0.6391], ["Ta", "2i", 0.391, 0.6254, 0.8543], ["O", "2i", 0.0223, 0.355, 0.857], ["O", "2i", 0.0361, 0.1384, 0.5549], ["O", "2i", 0.0408, 0.874, 0.2524], ["O", "2i", 0.1021, 0.3766, 0.6591], ["O", "2i", 0.1005, 0.6351, 0.9401], ["O", "2i", 0.1304, 0.1434, 0.3433], ["O", "2i", 0.1459, 0.8889, 0.0632], ["O", "2i", 0.194, 0.6238, 0.7496], ["O", "2i", 0.205, 0.3852, 0.4359], ["O", "2i", 0.2641, 0.8733, 0.8414], ["O", "2i", 0.277, 0.6128, 0.5605], ["O", "2i", 0.3088, 0.3724, 0.247], ["O", "2i", 0.3413, 0.1117, 0.9426], ["O", "2i", 0.3591, 0.8968, 0.6425], ["O", "2i", 0.4217, 0.1255, 0.7501], ["O", "2i", 0.4231, 0.3627, 0.0569], ["O", "2i", 0.4753, 0.8556, 0.441], ["O", "2i", 0.4886, 0.6056, 0.1559]], "relaxed_in": "r²SCAN", "starting_structure": "a guess, made by putting other elements into another crystal's structure, and relaxing or resizing it with learned potentials"}, "values": {"stable_charges": null, "transition_levels": null, "formation_energy_with_fermi_level_at_valence_band_top_eV": null, "formation_energy_with_fermi_level_in_mid_gap_eV": null}, "ground_state": {"method": "r²SCAN", "program": "our DFT code", "energy_above_hull_meV_per_atom": 0, "magnetic_order": "none"}, "notes_on_the_results": {"notes": ["The defect's levels aren't settled, since at a charge of +3 a run didn't finish or didn't settle.", "The study goes on without counting those runs of the defect, so none of the numbers below is settled. As the Fermi level rises through the gap, the defect's charge goes from +1 to 0, then −1. (+1/0) lies 1.58 eV above the valence-band top and 3.98 eV below the conduction-band bottom. (0/−1) lies 2.13 eV above the valence-band top and 3.43 eV below the conduction-band bottom. A missing state could only deepen the acceptor level.", "At a charge of −1, it has 2 Ta at 1.99 Å and 4 Li at 2.07 to 2.36 Å, where O had 4 Li at 2.03 to 2.52 Å and 2 Ta at 2.06 Å. At a charge of 0, with one unpaired electron and 61% of the atoms' spin on one N, it has 2 Ta at 2.09 Å and 4 Li at 2.10 to 2.48 Å, where O had 4 Li at 2.03 to 2.52 Å and 2 Ta at 2.06 Å. At a charge of +1, with two unpaired electrons and 63% of the atoms' spin on one N, it has 2 Ta at 2.18 Å and 4 Li at 2.19 to 2.55 Å, where O had 4 Li at 2.03 to 2.52 Å and 2 Ta at 2.06 Å.", "Formation energy, not settled: 1.36 eV with the Fermi level in mid-gap (0.43 eV at the valence-band top and −1.42 eV at the conduction-band bottom), under the conditions of growth that favour the defect most, with chemical potentials, counted from the elements at 0 K, of −1.03 eV for N and −4.30 eV for O, in equilibrium with N₂ gas at 1000 K and 1 bar, solid Li₂O from the Materials Project and solid LiTaN₂ from the Materials Project. Where the energy is below zero, the defect would form until it had moved the Fermi level.", "At a charge of 0 the defect can capture an electron from the conduction-band bottom, which frees 3.43 eV. Its luminescence isn't settled, since its levels aren't, so these numbers are only for information. The atoms then move, by 2.3 amu^½ Å in mass-weighted distance, and give 1.34 eV to phonons, so the emission peaks at 2.09 eV. Of that relaxation, 0.37 eV is the correction for the cell's size, mostly for the ions' polarisation beyond it. The motion and its forces are only those within the cell. By the forces that set off that motion, the phonons' mean energy is 66 meV, and so the Huang–Rhys factor is 20. That makes the band 0.70 eV wide at half its height in the cold, and 0.76 eV at 300 K. The two states' parabolas cross 0.81 eV up, which is the classical barrier to capture without light. Any error in HSE06's gap passes into these energies.", "At a charge of +3 at least one starting structure didn't settle, or rearranged the whole cell, and is left out."]}, "run_times": {"this_property": ["Our DFT code, r²SCAN single point (76 atoms, 16 k-points): 16 s on 16 vCPUs (AMD EPYC).", "Our DFT code, HSE06 single point with band energies (76 atoms, 12 k-points, bands at 6 k-points): 6.6 min on 32 vCPUs (AMD EPYC).", "Our DFT code, r²SCAN single point with band energies (76 atoms, 30 k-points, bands at 4 k-points): 20 s on 16 vCPUs (AMD EPYC).", "Our DFT code, r²SCAN DFPT Γ-point phonons, permittivity and Born charges with their ground state (76 atoms, 16 k-points, further k-points of its own for the field's response): 7.3 min on 16 vCPUs (AMD EPYC).", "pydefect, finite-size charge corrections, 20 runs: 2 to 4 s each on 4 vCPUs (AMD EPYC), summing to 60 s.", "Its runs, timed or not, include those on the perfect crystal, and any on an element, but not those behind its hull of competing phases."]}}